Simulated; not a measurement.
{"formula": "YbMn2Sb2", "space_group": "P-3m1", "property": "magnetic ground state among collinear orders", "method": {"name": "r²SCAN+rVV10", "program": "dft", "known_error": "On metals of V to Ni other than oxides and halides in our tests, it told rightly whether a magnet has a net moment or is an antiferromagnet in 82 of 96, made strong magnets' net moments 14% too large on average, and gave moments to 13 of 22 that have no magnetic order. Its competing phases and elements may have used any of our builds. Put on one zero, their energies agreed within 0.13 meV per atom in nine of ten, but about one magnetic run in fifty ended in another state."}, "notes": ["The moments are spins alone, and a site's is that within a sphere whose radius is about 0.4 of its atom's shortest bond.", "The values with spin–orbit coupling rest on a further run, with no atom moved and the spins started along c. All the others leave it out.", "r²SCAN binds trivalent Yb too weakly, by about 0.6 eV for each Yb atom beyond its usual error, and divalent YbCl₂ by 0.4, in our tests against measurement.", "Plain r²SCAN's moments in the antiferromagnetic metals that we tested were about right where the measured ones are large, but 1 to 2 μB too high where those are about 2 μB or less. Plain r²SCAN also gives moments, small or large, to many metals that have no magnetic order.", "r²SCAN's large moments on Mn made several metals' volumes over 5% too large in our tests."], "caution": "Some of these results are doubtful; see the notes after them.", "structure": {"cell": {"a": 4.474, "c": 7.237}, "sites": [["Yb", "1a", 0, 0, 0], ["Mn", "2d", "1/3", "2/3", 0.3778], ["Sb", "2d", "1/3", "2/3", 0.7521]], "relaxed_in": "r²SCAN+rVV10", "starting_structure": "a measured one from the Crystallography Open Database"}, "values": {"magnetic_order": "antiferromagnetic", "kind_of_order_is_decided_in_this_method": true, "net_moment_μB_per_formula_unit": 0.0, "site_moments_μB": {"Mn": [4.18, -4.18]}, "with_spin_orbit": {"sizes_of_spin_moments_μB": {"Mn": 4.17}}, "without_it_on_the_same_k_points": {"sizes_of_spin_moments_μB": {"Mn": 4.18}}, "list_of_orders": [{"order": "the ground state's order (spins opposed in all of the Mn–Mn pairs at 3.20 Å, all at 5.52 Å and all at 6.03 Å)", "energy_meV_per_magnetic_atom": -206}, {"order": "spins opposed in 2/3 of the Mn–Mn pairs at 3.20 Å, 1/3 at 5.52 Å and 1/3 at 6.03 Å", "energy_meV_per_magnetic_atom": -200}, {"order": "spins opposed in 2/3 of the Mn–Mn pairs at 3.20 Å, none at 5.52 Å and 1/3 at 6.03 Å", "energy_meV_per_magnetic_atom": -196}, {"order": "spins opposed in 2/3 of the Mn–Mn pairs at 3.20 Å, 1/3 at 5.52 Å and 2/3 at 6.03 Å", "energy_meV_per_magnetic_atom": -193}, {"order": "parallel spins", "energy_meV_per_magnetic_atom": 0}]}, "measured": ["The measured magnetic order of its Mn atoms is antiferromagnetic, down to 2 K, by susceptibility and heat capacity, on a single crystal (Munevar et al., arXiv:2004.11438, 2020).", "The measured ordered moment of its Mn atoms is 3.6 ± 0.1 μB, by neutron diffraction (quoted by Anand and Johnston, arXiv:1606.03969, 2016).", "A real order can be non-collinear, or repeat over a longer distance than any of the few arrangements that are calculated.", "An ordered moment that is measured by neutrons includes the orbital part, and in an antiferromagnet is lowered by zero-point fluctuations of the spins, while a calculated one is the spin within a sphere."], "ground_state": {"method": "r²SCAN+rVV10", "program": "dft", "energy_above_hull_meV_per_atom": 0}, "notes_on_the_results": {"notes": ["By their coarse meshes of k-points, the list's energies can be several meV off.", "Spins are opposed in all of the Mn–Mn pairs at 3.13 Å and in none at 4.47 Å. The spins form alternating (001) layers, 1.8 to 5.5 Å apart.", "This is the lowest state found from ten collinear starts. The list's distances and energies, per Mn, are from rougher runs with fewer k-points, on the structure relaxed from parallel spins. With the two compared states relaxed and with the full k-points, this state lies 226 meV per Mn below parallel spins. The list leaves out further states, from −191 up.", "r²SCAN puts ytterbium's filled 4f states too high, which often closes a gap. In that functional the crystal's electrons nearly fill whole bands, so the real one may well be a semiconductor.", "Spin–orbit coupling takes the ground state's density of states at the Fermi level from 0.15 to 1.45 per eV per atom. So large a change may come from a sharp peak, and is then unreliable."]}}